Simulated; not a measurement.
{"formula": "CaB3O3(OH)5·4H2O", "space_group": "P2_1/c", "property": "relaxed structure and ground state", "method": {"name": "optB88-vdW", "program": "VASP 6.6.1", "in_general": "The crystal is relaxed with density functional theory in VASP, a plane-wave PAW code, using optB88-vdW, a nonlocal van der Waals functional, with spin. DFT starts from a learned potential's guess (PET-MAD or PET-OMat) where that lies near the starting structure, and from the starting structure too where the guess goes far. A few collinear magnetic orders are tried wherever a moment survives, and the relaxation keeps the starting symmetry unless such an order lowers it. All this is at 0 K, for perfectly ordered crystals, without zero-point energy, spin–orbit coupling or a Hubbard U. VASP gives the energies, forces and stresses, and our own optimiser moves the atoms and the cell, with the stress corrected for the finite cutoff."}, "caution": "Some of these results are doubtful; see the notes after them.", "structure": {"cell": {"a": 8.357, "b": 11.394, "c": 10.908, "beta": 113.12}, "sites": [["Ca", "4e", 0.1409, 0.1419, 0.0193], ["H", "4e", 0.0378, 0.7023, 0.7971], ["H", "4e", 0.1999, 0.7207, 0.0257], ["H", "4e", 0.1971, 0.0478, 0.4212], ["H", "4e", 0.1667, 0.1, 0.5912], ["H", "4e", 0.2856, 0.1024, 0.2897], ["H", "4e", 0.3347, 0.5965, 0.6507], ["H", "4e", 0.3501, 0.59, 0.8489], ["H", "4e", 0.3487, 0.1438, 0.5929], ["H", "4e", 0.3848, 0.0795, 0.8972], ["H", "4e", 0.3728, 0.7239, 0.8316], ["H", "4e", 0.3422, 0.2362, 0.3092], ["H", "4e", 0.4483, 0.6356, 0.1944], ["H", "4e", 0.5022, 0.6515, 0.4828], ["B", "4e", 0.0145, 0.5272, 0.7507], ["B", "4e", 0.188, 0.6092, 0.4441], ["B", "4e", 0.2387, 0.581, 0.2303], ["O", "4e", 0.0017, 0.6528, 0.7168], ["O", "4e", 0.0354, 0.5346, 0.3775], ["O", "4e", 0.1026, -0.0046, 0.6804], ["O", "4e", 0.1173, 0.7234, 0.4636], ["O", "4e", 0.195, 0.4968, 0.8424], ["O", "4e", 0.2201, 0.151, 0.5436], ["O", "4e", 0.2926, 0.6262, 0.3581], ["O", "4e", 0.325, 0.6089, 0.149], ["O", "4e", 0.2995, 0.55, 0.5681], ["O", "4e", 0.3367, 0.1674, 0.2522], ["O", "4e", 0.3826, 0.1537, 0.9413], ["O", "4e", 0.4255, 0.6478, 0.8267]], "relaxed_in": "optB88-vdW", "starting_structure": "one from the Crystallography Open Database (Clark, Acta Crystallographica, 1959, doi:10.1107/S0365110X59000457), to which we added H by geometry", "before_relaxation": {"space_group": "P2_1/c", "cell": {"a": 8.405, "b": 12.06, "c": 10.63, "beta": 114}, "sites": [["Ca", "4e", 0.16, 0.129, 0.022], ["H", "4e", 0.0565, 0.7186, 0.7778], ["H", "4e", 0.154, 0.7328, 0.0218], ["H", "4e", 0.2016, 0.0012, 0.4505], ["H", "4e", 0.2063, 0.1214, 0.6147], ["H", "4e", 0.2621, 0.113, 0.2819], ["H", "4e", 0.3215, 0.5918, 0.6401], ["H", "4e", 0.3351, 0.6268, 0.8426], ["H", "4e", 0.3404, 0.1774, 0.5594], ["H", "4e", 0.3449, 0.0835, 0.882], ["H", "4e", 0.3817, 0.7485, 0.8033], ["H", "4e", 0.3879, 0.2204, 0.3163], ["H", "4e", 0.4121, 0.5927, 0.134], ["H", "4e", 0.4874, 0.6446, 0.5036], ["B", "4e", 0.024, 0.533, 0.768], ["B", "4e", 0.165, 0.608, 0.427], ["B", "4e", 0.211, 0.578, 0.206], ["O", "4e", 0.01, 0.652, 0.72], ["O", "4e", 0.018, 0.532, 0.361], ["O", "4e", 0.081, 0.01, 0.664], ["O", "4e", 0.088, 0.708, 0.457], ["O", "4e", 0.213, 0.514, 0.863], ["O", "4e", 0.216, 0.166, 0.54], ["O", "4e", 0.248, 0.631, 0.326], ["O", "4e", 0.29, 0.601, 0.123], ["O", "4e", 0.296, 0.56, 0.548], ["O", "4e", 0.356, 0.15, 0.264], ["O", "4e", 0.385, 0.149, 0.943], ["O", "4e", 0.414, 0.669, 0.812]]}}, "values": {"volume_Å3_per_atom": 8.23, "density_g_per_cm3": 1.93, "formation_energy_eV_per_atom": -1.633, "band_gap_eV": 5.15, "least_direct_gap_eV": 5.15, "magnetic_order": "none"}, "notes_on_the_results": {"notes": ["Relaxed CaB₃O₃(OH)₅·4H₂O: space group P2_1/c, 116 atoms in the primitive cell, 8.23 Å³ per atom, 1.93 g/cm³", "Neighbours: Ca has 8 O at 2.38 to 2.50 Å. H1, H2, H4, H6, H10, H11 and H13 have 1 O at 0.98 to 1.00 Å, and face 1 O at 1.75 to 1.90 Å (O–H···O 165 to 174°). H3, H5, H7, H8 and H12 have 1 O at 0.99 to 1.02 Å, and face 1 O at 1.59 to 1.74 Å (O–H···O 165 to 177°). H9 has 1 O at 0.98 Å, and faces 1 O at 2.45 Å (O–H···O 148°). B1 and B2 have 4 O at 1.47 to 1.52 Å. B3 has 3 O (1 at 1.36, 1 at 1.38 and 1 at 1.39 Å). O1, O4 and O9 have 1 H at 0.98 to 0.99 Å, 1 B at 1.47 to 1.48 Å and 1 Ca at 2.38 to 2.50 Å. O2 has 2 B at 1.47 Å (128° apart) and 2 Ca at 2.48 and 2.50 Å. O3 and O7 have 2 B at 1.36 to 1.52 Å (122 to 124° apart). O5 and O8 have 1 H at 0.99 to 1.00 Å and 1 B at 1.38 to 1.49 Å. O6, O10 and O11 have 2 H at 0.98 to 1.02 Å (101 to 106° apart) and 1 Ca at 2.44 to 2.48 Å. O12 has 2 H at 0.98 and 1.01 Å (103° apart). The shortest Ca–Ca distance is 3.93 Å.", "The strongest bonds, judged by their lengths, form separate Ca₂H₂₂B₆O₂₂ and H₂O groups, and the shortest contact between those is H–O at 1.66 Å. Between atoms other than H it is O–O at 2.64 Å.", "DFT ends in this structure from the starting structure. From a learned potential's guess it ends with 100 of the 116 atoms over 0.15 Å from their places here, by up to 0.99 Å for H, in a cell that is strained by up to 6%. That is 304 meV lower for all 116 atoms together, though on another k-mesh.", "Formation energy: −1.633 eV per atom, from fcc Ca (space group Fm-3m), H₂ molecules, α-rhombohedral B (space group R-3m) and O₂ molecules.", "Magnetism: no moments survive from a start with parallel spins.", "Band gap (optB88-vdW): 5.15 eV, direct, at Γ."]}, "run_times": {"this_calculation": ["The learned potential PET-MAD, first guess at the structure, which DFT may not use (116 atoms): 77 s on 4 vCPUs (AMD EPYC).", "VASP, optB88-vdW single point, 2 runs (116 atoms, 6 k-points, spin-polarised, light settings): 8.3 to 10 min each on 32 vCPUs.", "The learned potential PET-OMat, finite-difference Hessian to precondition DFT's relaxation, 6 runs (116 atoms): 56 to 63 s each on 4 vCPUs (AMD EPYC), summing to 6.1 min.", "VASP, optB88-vdW relaxation, 5 runs (116 atoms): from 13 min (4 k-points, 3 steps) to 46 min (24 k-points, 3 steps) on 32 vCPUs, summing to 2.6 h.", "VASP, optB88-vdW relaxation, unconverged (116 atoms, 4 k-points, 26 steps): 1.8 h on 32 vCPUs (AMD EPYC).", "VASP, optB88-vdW single point with band energies (116 atoms, 12 k-points, bands at 60 k-points): 58 min on 32 vCPUs (Intel Xeon).", "Together these used 181 vCPU-hours."]}}